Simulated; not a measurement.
{"formula": "Ta5VMo6", "space_group": "Immm", "property": "Bader charges", "method": {"name": "r²SCAN, with Bader's analysis of the density", "program": "our DFT code", "known_error": "In our tests on over 100 crystals, our DFT code's and VASP's mean charges of an element differed by 0.01 e in the median, and by about 0.3 e at most, in perchlorates, where our DFT code's match a calculation with all the electrons."}, "notes": ["Sites are numbered by element in the order of the structure's list, and are given only where an element's atoms differ by 0.05 e or more.", "A Bader charge is not an oxidation state: in a salt it's usually smaller, and in an alloy it also counts how the atoms share the space.", "Our own script averages the atoms' charges, and gives any maximum of the density on a bond between two like atoms of a non-metal or metalloid to those atoms.", "Electrons between the atoms, as in an electride, count as an atom's unless the density has a maximum there.", "The values leave out spin–orbit coupling."], "structure": {"cell": {"a": 4.517, "b": 6.387, "c": 13.534}, "sites": [["Ta", "2a", 0, 0, 0], ["Ta", "4i", 0, 0, 0.3341], ["Ta", "4j", 0.5, 0, 0.1664], ["V", "2d", 0.5, 0, 0.5], ["Mo", "4h", 0, 0.2452, 0.5], ["Mo", "8l", 0, 0.2524, 0.1647]], "relaxed_in": "r²SCAN", "starting_structure": "a calculated one from the Alexandria database"}, "values": {"mean_charges_e": {"Ta": 0.53, "V": 0.74, "Mo": -0.57}, "charges_of_unlike_sites_e": {"Ta1": 0.51, "Ta2": 0.51, "Ta3": 0.57}, "mean_basin_volumes_Å3": {"Ta": 15.4, "V": 11.3, "Mo": 17.8}}, "ground_state": {"method": "r²SCAN", "program": "our DFT code", "energy_above_hull_meV_per_atom": 30, "magnetic_order": "none"}, "run_times": {"this_property": ["Our DFT code, r²SCAN single point with Bader charges (12 atoms, 480 k-points): 22 s on 16 vCPUs (AMD EPYC)."]}}